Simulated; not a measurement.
{"formula": "Nb2BAs", "space_group": "P6_3/mmc", "property": "relaxed structure and formation energy", "method": {"name": "r²SCAN", "program": "dft", "known_error": "On compounds other than oxides and halides in our tests, it missed measured formation enthalpies by 0.06 eV per atom and volumes by 1.6% on average. Its competing phases and elements may have used any of our builds. Put on one zero, their energies agreed within 0.13 meV per atom in nine of ten, but about one magnetic run in fifty ended in another state."}, "notes": ["A learned potential took the relaxation's first steps, and DFT finished it. No distortion of lower symmetry was looked for, except any that an order of spins or orbitals brings, so the crystal may be unstable against one.", "The hull is built from a list of measured and predicted phases of these elements, in the same method. Most of those were relaxed by a learned potential and then loosely by DFT, which in a few left the potential's cell as it was.", "In our tests the cohesive energies of 22 transition metals missed by 0.4 eV per atom on average, and a compound carries its elements' errors in proportion.", "The states at the Fermi level are averaged over about 0.1 eV.", "Our list of phases has no other structure of this formula, so none was compared."], "values": {"formation_energy_eV_per_atom": -0.799, "energy_above_hull_meV_per_atom": 22, "cohesive_energy_eV_per_atom": 6.28, "band_gap_eV": 0.0, "states_at_fermi_level_per_eV_per_atom": 0.29, "unenhanced_sommerfeld_coefficient_mJ_per_K2_per_mol_of_atoms": 0.69, "density_g_per_cm3": 7.57, "volume_Å3_per_atom": 14.9, "magnetic_order": "none", "dimensions_of_bonding": 3, "is_polar": false, "nearest_neighbours_Å": {"Nb–B": 2.3, "Nb–As": 2.65}, "neighbours": {"Nb": "3 B at 2.30 Å, 3 As at 2.65 Å and 9 Nb (3 at 3.11 and 6 at 3.39 Å) [NbB₃As₃ octahedron, angles 79 to 95°]", "B": "6 Nb at 2.30 Å", "As": "6 Nb at 2.65 Å"}, "lowest_mixture_of_other_formulas": [{"formula": "NbAs", "space_group": "I4_1md", "share_of_atoms": 0.5, "formation_energy_eV_per_atom": -0.792, "structure_is_from": "the Materials Project"}, {"formula": "NbB", "space_group": "Cmcm", "share_of_atoms": 0.5, "formation_energy_eV_per_atom": -0.851, "structure_is_from": "the Materials Project"}], "energy_above_that_mixture_meV_per_atom": 22}, "structure": {"cell": {"a": 3.386, "c": 12.003}, "sites": [["Nb", "4f", "1/3", "2/3", 0.6006], ["B", "2a", 0, 0, 0], ["As", "2c", "1/3", "2/3", 0.25]], "relaxed_in": "r²SCAN", "before_relaxation": {"source": "a calculated one from the Open Quantum Materials Database", "space_group": "P6_3/mmc", "cell": {"a": 3.387, "c": 12.112}, "sites": [["Nb", "4f", "1/3", "2/3", 0.6003], ["B", "2a", 0, 0, 0], ["As", "2c", "1/3", "2/3", 0.25]]}}, "notes_on_the_results": {"notes": ["Through its 3 As, Nb shares a face with 1 Nb, and corners with 12 Nb (Nb–As–Nb 79 to 137°). That count leaves out B.", "The formation energy is relative to bcc Nb, α-rhombohedral B and black As (not its usual form).", "No lower state came from starting with parallel spins.", "Its electrons could fill whole bands, but these overlap the next by at least 1.11 eV."]}, "run_times": {"relaxation_and_ground_state": ["The learned potential PET-MAD, first guess at the structure, which DFT may not use (8 atoms): 16 s on 4 vCPUs (AMD EPYC).", "r²SCAN single point, 5 runs (8 atoms): from 4 s (363 k-points, light settings) to 13 s (1,125 k-points) on 4 vCPUs (AMD EPYC), summing to 45 s.", "r²SCAN relaxation (8 atoms, 363 k-points, 5 steps): 13 s on 4 vCPUs (AMD EPYC).", "r²SCAN relaxation (8 atoms, 1,125 k-points, 3 steps): 8 s on 16 vCPUs (AMD EPYC).", "r²SCAN single point with band energies (8 atoms, 576 k-points, bands at 180 k-points): 13 s on 4 vCPUs (AMD EPYC).", "Together these used 7.9 vCPU-minutes."]}}